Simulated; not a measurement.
{"step": "Si2H6* → SiH3SiH2* + H*", "covered_by": "I*, 8 in the cell, or 5.2 a nm²", "face": "NbSi₂(10-12)", "about": "Part of a network of reactions for the thermal atomic layer deposition of NbSi2 on itself. The slab was cut from the crystal at rev-vdW-DF2's lattice (a = 4.810, c = 6.607 Å), and is 7.6 Å thick, with its lowest 52% of atoms held and Si outermost. In rev-vdW-DF2 it had the lowest surface energy, by only 1 to 3%, of 24 endings of 6 low-index faces that aren't polar, each in its smallest cell, at chemical potentials midway between those of the film's equilibria with its two neighbouring solids. In rev-vdW-DF2's tests of this slab with Cl, CO and an adatom, a finer k-mesh than the energies' moved an energy of adsorption by up to 0.006 eV (0.5%), a wider cell (where the site was the same) by 0.01 eV (1.0%), and more held layers by 0.03 eV (2.5%), where the percentages are of those energies' mean size.", "method": "Plane-wave PAW DFT in our DFT code. rev-vdW-DF2 made the structures and vibrations, from starts that learned potentials proposed, and r²SCAN+rVV10, optB88-vdW and RPBE are single points on those structures. optB88-vdW is close kin to rev-vdW-DF2, so their agreement shows little. RPBE has no dispersion, so it binds large fragments too weakly, to the slab and to each other. A star marks what is adsorbed. Energies are electronic, with no zero-point energy unless they say so. PET-MAD ran with D3 dispersion. The slab is Nb27Si60, with its lowest 45 atoms held, in a cell of 1.53 nm² by 27.5 Å, with a dipole correction. Its k-mesh is 2×2 shifted for structures and 3×3 shifted for energies, which are extrapolated from a Gaussian smearing of 0.2 eV. Each energy had a search for lower electronic states. rev-vdW-DF2's also tested for a magnet, and the other methods have spin only where it found one. In a bond or a structure the slab's atoms are marked (s) and the layer's (l), and z is from the slab's highest atom under the layer alone. Atoms count as bonded within 1.22 times the sum of their covalent radii plus 0.1 Å, and hollows of different stacking aren't told apart. Wavenumbers are with the slab held still, so by the reduced mass the stretch of a bond to one of its atoms is too low, by up to about half where that atom is much the lighter. The layer is held still too, so the stretch of a heavy atom's bond to one of its light atoms can be several times too low. The layer's copies are spectators, and whatever the equation names is added to them. Every structure has that same count, which stay whole on the slab but are arranged anew, and its energy is taken against the layer alone, as its own search arranged it, which needn't be the lowest way. What is added can squeeze the spectators into the rest of a small cell, which can cost more than on a wide face at this coverage. Only a metal atom that is added, bare or in a complex, may bond to spectators, and not if one of its ligands is their like. Any other bond to one counts as another species, and so as another step. Whether such a layer would form, or last at a process's temperature, isn't tested here. Each reactant and product is at its lowest found, in a cell of its own with the whole layer. But Si2H6* was sought by landing the free molecule, so a lower form may lie behind a barrier. A path may pass through such a form, and the values still count from the given one.", "the_layer_alone_in_rev-vdW-DF2": {"copies_by_their_bonds": {"I to 1 Nb and 1 Si": 6, "I to 1 Si": 2}}, "search": "The learned potential PET-MAD began 18 scans and 40 guesses with the bonds half made, tried tops in 64 further arrangements of the spectators, and refined the lowest. DFT tried 2 of its lowest paths, and a lower one may exist. Moves between sites, of the spectators too, are taken to be faster than the step.", "known_errors": ["Against 15 barriers of small molecules on Ru, Rh, Ir and NiAl, derived from measurements (three are those of functionals that match molecular beams, one of them RPBE), the mean absolute error was 0.41 eV (46% of the mean size) in rev-vdW-DF2, 0.50 (55%) in r²SCAN+rVV10, 0.35 (39%) in optB88-vdW and 0.16 (18%) in RPBE. On average rev-vdW-DF2 put the 7 from the gas 0.56 eV (77%) too low, the 5 splittings on the surface 0.29 eV (31%) too low and the 3 recombinations 0.28 eV (22%) too high. In rev-vdW-DF2, 29 differences between them of over 0.2 eV (0.87 on average) were 58% off, and 86% had the right sign. So rev-vdW-DF2 missed our pass mark (0.2 eV and 25%, with differences under 50% off and 85% right in sign). RPBE met it. Trends between faces are barely tested. No measured case had a halogen, a precursor or a large ligand, or was on Mo or a silicide.", "That check is of clean faces. Among spectators only two values were checked, water's binding among O on Ru and CO's barrier to burning among O on Rh (with 0.44 of a layer, against the measured 0.5), and the mean absolute error was 0.18 eV (20% of the mean size) in rev-vdW-DF2, 0.33 (37%) in r²SCAN+rVV10, 0.18 (21%) in optB88-vdW and 0.27 (30%) in RPBE. These are too few for a pass.", "A lower arrangement may exist. A fragment that is no step's reactant has seldom had such a start.", "Of 161 random states and tops on covered faces, a search twice as long from another seed found one lower by over 0.1 eV for 29 (18%), by 1.12 eV at most, and only a higher one for 25. It found one for 1 of the 2 that had none.", "In 14 random cases with no spin in the narrower cells, VASP's r²SCAN+rVV10 gave the saddles' heights over their two ends within 0.008 eV of this program's on average (1.0% of their mean size), and 0.04 eV at worst."], "outcome": "On the lowest proposed path DFT found no saddle, and its start relaxed straight to the products. The top is no stationary point: DFT relaxed it with its reacting coordinates held where PET-MAD's path was highest, and with springs on any other bond within the adsorbate that was about to part.", "top_above_the_reactants_eV": {"covered": {"rev-vdW-DF2": -0.03, "r²SCAN+rVV10": -0.04, "optB88-vdW": 0.11, "RPBE": 0.05, "range": "0.15 eV, of values near zero (0.15 eV without RPBE)"}, "clean": {"rev-vdW-DF2": 0.0, "r²SCAN+rVV10": 0.0, "optB88-vdW": 0.01, "RPBE": 0.01}}, "top_above_the_free_molecule_eV": {"covered": {"rev-vdW-DF2": -0.47, "r²SCAN+rVV10": -0.47, "optB88-vdW": -0.44, "RPBE": 0.49, "range": "0.96 eV, 205% of their mean size (0.03 eV without RPBE)", "signs": "differ, but only by RPBE's"}, "clean": {"rev-vdW-DF2": -0.98, "r²SCAN+rVV10": -1.0, "optB88-vdW": -0.81, "RPBE": -0.13}}, "top_above_the_products_eV": {"covered": {"rev-vdW-DF2": 0.62, "r²SCAN+rVV10": 0.65, "optB88-vdW": 0.73, "RPBE": 0.68, "range": "0.11 eV, 16% of their mean size (0.11 eV without RPBE)"}, "clean": {"rev-vdW-DF2": 1.02, "r²SCAN+rVV10": 1.2, "optB88-vdW": 0.78, "RPBE": 0.79}}, "reaction_energy_eV": {"covered": {"rev-vdW-DF2": -0.65, "r²SCAN+rVV10": -0.69, "optB88-vdW": -0.62, "RPBE": -0.63, "range": "0.07 eV, 11% of their mean size (0.07 eV without RPBE)", "signs": "agree"}, "clean": {"rev-vdW-DF2": -1.02, "r²SCAN+rVV10": -1.2, "optB88-vdW": -0.77, "RPBE": -0.79}}, "rates": {"about": "By transition-state theory, at kT/h over the highest in free energy of the top and the two sides, with no tunnelling, diffusion or count of equivalent paths. Where two fragments meet, a constant is per site, and is to be multiplied by both coverages. The adsorbate's atoms vibrate harmonically on a rigid slab, with imaginary modes and those under 50 cm⁻¹ raised to that, which understates the entropy of what is loosely bound. They leave out the layer's own vibrations and the entropy of its arrangements.", "°C": [200, 300, 400], "forward": {"rev-vdW-DF2_zero_point_change_to_the_top_eV": -0.06, "rev-vdW-DF2_prefactor_over_the_top_at_300_°C_per_s": "3.4e+10", "log10_rate_constant_per_s": {"rev-vdW-DF2": [11.6, 11.4, 11.2], "r²SCAN+rVV10": [11.6, 11.4, 11.3], "optB88-vdW": [10.0, 10.1, 10.1], "RPBE": [10.7, 10.6, 10.6], "range": [1.6, 1.3, 1.2], "range_without_RPBE": [1.6, 1.3, 1.2]}}, "backward": {"rev-vdW-DF2_zero_point_change_to_the_top_eV": -0.06, "rev-vdW-DF2_prefactor_over_the_top_at_300_°C_per_s": "1.9e+12", "log10_rate_constant_per_s": {"rev-vdW-DF2": [6.3, 7.4, 8.1], "r²SCAN+rVV10": [5.9, 7.0, 7.8], "optB88-vdW": [5.0, 6.3, 7.2], "RPBE": [5.7, 6.8, 7.7], "range": [1.3, 1.1, 0.9], "range_without_RPBE": [1.3, 1.1, 0.9]}}, "from_the_gas": {"about": "Of an ideal gas that is trapped at every collision, and then either leaves or takes this step, on 15 sites a nm². It assumes a free way to where the path begins, which may be a ready hole in the layer, so the real chance may be orders of magnitude lower.", "collisions_per_site_and_s_at_10_Pa": [10000.0, 9300.0, 8600.0], "log10_chance_per_collision_if_the_way_in_is_free": {"rev-vdW-DF2": [-0.1, -0.4, -0.9], "r²SCAN+rVV10": [-0.1, -0.4, -0.9], "optB88-vdW": [-0.2, -0.6, -1.1], "RPBE": [-9.7, -8.7, -8.0], "range": [9.6, 8.3, 7.1], "range_without_RPBE": [0.1, 0.2, 0.2]}}}, "in_rev-vdW-DF2": {"apart": {"Si2H6*": "it lies clear of the slab", "H*": "H to 1 Si", "SiH3SiH2*": "Si to 1 Nb and 1 Si; H to 1 Nb"}, "along_the_path": {"top": {"eV_against_the_top_on_the_structures_mesh": 0.0, "parting_Si5–H8_Å": 1.91, "bonded": "Si to 1 Nb and 1 Si; H to 1 Si; H to 1 Nb"}, "after": {"eV_against_the_top_on_the_structures_mesh": -0.03, "parting_Si5–H8_Å": 2.4, "bonded": "Si to 1 Nb and 1 Si; H to 1 Si; H to 1 Nb and 1 Si"}}, "at_the_top": {"bonds_to_the_slab_Å": {"Si5–Si(s)": [2.48], "Si5–Nb(s)": [2.64], "H7–Si(s)": [1.7], "H8–Nb(s)": [1.89]}, "own_bonds_Å": {"Si1–H2": 1.5, "Si1–H3": 1.49, "Si1–H4": 1.49, "Si1–Si5": 2.36, "Si5–H6": 1.5, "Si5–H7": 1.69}, "bader_charge_e": -0.6, "bader_charges_e": {"Si1": 2.06, "H2": -0.64, "H3": -0.65, "H4": -0.64, "Si5": 0.97, "H6": -0.62, "H7": -0.69, "H8": -0.4}, "work_function_eV": {"the_layer_alone": 4.75, "with_it": 4.82}, "wavenumbers_cm-1": "63 86 133 184 200 223 328 385 446 492 502 561 687 689 832 902 918 1131 1371 1423 2108 2137 2158 2178", "to_the_nearest_spectators_Å": ["H6–I(l) 2.86", "H7–I(l) 3.29", "H8–I(l) 3.31"], "structure_Å": "Si1 0.00 0.00 3.41; H2 -1.32 -0.10 4.11; H3 0.76 -1.27 3.60; H4 0.77 1.15 3.96; Si5 -0.59 0.48 1.17; H6 -1.91 1.17 1.33; H7 0.24 1.95 1.10; H8 -1.08 -1.24 0.48; Nb(s) -0.41 -0.67 -1.19; Si(s) 0.49 1.86 -0.58; I(l) -4.55 1.31 2.44; I(l) 2.63 4.19 1.37; I(l) -0.02 -4.06 1.85"}}, "notes": ["Si2H6* is bound differently on the clean face (Si to 2 Nb and 1 Si; H to 1 Nb (×2)), so the two faces' values are of unlike states.", "Where a top lies below the reactants or the products, the barrier is only the rise to the higher of those.", "In RPBE the reactant lies above the free molecule at this structure, so barriers and rates from that state mean little there."], "doubts": ["The barrier to getting through the layer from the gas has no estimate here, and may be what limits this step.", "Some of these results are doubtful; see the notes after them."], "notes_on_the_results": {"doubts": ["Si2H6*, with the layer, moves an atom of the slab by about 0.78 Å, so it doesn't simply lie on the face as that was cut.", "In rev-vdW-DF2 1 of 6 starts of Si2H6* didn't stay as they were. The lowest of those became SiH3SiH2* + H*, 0.07 eV below the given state, which may be short-lived.", "In rev-vdW-DF2 2 of 4 starts of Si2H6* on the clean face didn't stay as they were. The lowest of those became SiH3SiH2* + H*, 0.05 eV above the given state, which may be short-lived.", "On PET-MAD 15 of 40 starts of Si2H6* on the clean face broke up, so it may split as it lands. Its state is only the lowest that stayed whole.", "In rev-vdW-DF2 1 of 6 starts of SiH3SiH2* on the clean face didn't stay as they were. The lowest of those became SiH2SiH2* + H*, 0.20 eV above the given state, which may be short-lived.", "Another path has a saddle in rev-vdW-DF2, at +0.28 eV from this top."]}, "run_times": ["a search for a fragment's layers with the learned potential PET-MAD (103 atoms): 1,825 s on 16 vCPUs (AMD EPYC).", "anneals by molecular dynamics, and relaxations with a learned potential, and not DFT (95 atoms): 102 s on one shared H100.", "relaxations with a learned potential, and not DFT (95 atoms): 1 s on one shared H100.", "rev-vdW-DF2 relaxation of a slab in our DFT code, 5 runs (95 atoms): 73 to 130 s each on 16 vCPUs (AMD EPYC).", "rev-vdW-DF2 single point on a slab in our DFT code, with a search for lower electronic states, 4 runs (95 to 103 atoms): 45 to 353 s each on 16 vCPUs (AMD EPYC).", "a search for a fragment's poses with the learned potential PET-MAD (95 atoms): 325 s on 16 vCPUs (AMD EPYC).", "a search for a step's saddles with the learned potential PET-MAD, 2 runs (95 to 103 atoms): 1,016 to 1,077 s each on 16 vCPUs (AMD EPYC).", "a search for a fragment's poses among spectators with the learned potential PET-MAD (103 atoms): 635 s on 16 vCPUs (AMD EPYC).", "rev-vdW-DF2 search for a saddle and its ends in our DFT code, with the learned potential PET-MAD choosing the steps (103 atoms): 1,051 s on 16 vCPUs (Intel Xeon).", "r²SCAN+rVV10 single point on a slab in our DFT code, with a search for lower electronic states, 2 runs (95 to 103 atoms): 211 to 596 s each on 16 vCPUs (AMD EPYC, Intel Xeon).", "optB88-vdW single point on a slab in our DFT code, with a search for lower electronic states, 2 runs (95 to 103 atoms): 77 to 298 s each on 16 vCPUs (AMD EPYC, Intel Xeon).", "RPBE single point on a slab in our DFT code, with a search for lower electronic states, 2 runs (95 to 103 atoms): 51 to 89 s each on 16 vCPUs (AMD EPYC, Intel Xeon).", "rev-vdW-DF2 force constants of an adsorbate by finite differences in our DFT code, 2 runs (103 atoms): 904 to 992 s each on 16 vCPUs (Intel Xeon)."]}